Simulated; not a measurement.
{"formula": "LaAuSb2", "space_group": "P4/nmm", "property": "optical response and colour of a metal", "method": {"name": "r²SCAN+rVV10", "program": "dft", "known_error": "In our tests on 21 metals, its reflectance near 633 nm missed the measured one by 4 percentage points in the median, but by 19 to 28 in copper, TiN and AuAl₂, and in an earlier test by 38 in VN."}, "notes": ["The spectrum is that of independent particles, without local fields or spin–orbit coupling. The free electrons' damping isn't calculated, but taken as 0.1 eV. The transitions between bands are smeared by 0.1 eV, and their lifetimes, which would smooth peaks and dips, are left out.", "A reflectance is a flat surface's at normal incidence, and the colour is that of its mirror reflection in daylight. They and ε are means over polarisations. The film is free-standing and has that mean ε, and the sunlight is AM1.5G. The sphere is far smaller than the wavelength, and a value for a range is a mean over photon energy.", "r²SCAN+rVV10 puts the filled d bands of Au too high, so any transitions from them begin too low, in a true metal by some tenths of an eV. r²SCAN+rVV10 misplaces the f levels of La, so the transitions from or to them are unreliable.", "The lowest plasmon is taken as the first energy at which ε₁ rises through zero with an ε₂ under 2, or under 5 if that zero is sharp. The strongest peak of energy loss can lie far higher. Over 8 eV ε₁ often grazes zero, so the plasmon can be many eV wide, and another zero could have counted. Its energy hasn't been tested against measurement."], "caution": "The crystal's structure or ground state is in some doubt; see the notes after the results.", "values": {"unscreened_plasma_energy_of_free_electrons_eV": 4.47, "least_unscreened_plasma_energy_over_polarisations_eV": 1.41, "polarisation_of_plasmon_and_onset": "across c", "lowest_plasmon_eV": 13.36, "interband_onset_eV": null, "reflectance_percent": {"450 nm": 55, "550 nm": 57, "633 nm": 51, "650 nm": 50}, "permittivity_at_633_nm": {"ε1": 11, "ε2": 22}, "interband_ε2": {"0.5 eV": 26, "0.75 eV": 20, "1 eV": 14, "1.25 eV": 14, "1.5 eV": 16, "2 eV": 23, "3 eV": 15, "5 eV": 6.7}, "colour_CIELAB": {"L*": 80, "a*": -4, "b*": 0, "C*": 4}, "sunlight_absorbed_by_an_opaque_piece_percent": 45, "daylight_through_a_10_nm_film_percent": 17, "width_of_hyperbolic_range_eV": 0.58, "absorption_of_a_small_sphere_in_water_um2_per_um3": {"400 to 700 nm": 12, "700 to 1350 nm": 5.6}, "mean_interband_ε2_from_800_to_2500_nm": 17}, "structure": {"origin_choice": 2, "cell": {"a": 4.436, "c": 10.594}, "sites": [["La", "2c", 0.25, 0.25, 0.2545], ["Au", "2a", 0.75, 0.25, 0], ["Sb", "2b", 0.75, 0.25, 0.5], ["Sb", "2c", 0.25, 0.25, 0.8319]], "relaxed_in": "r²SCAN+rVV10", "starting_structure": "a measured one from the Crystallography Open Database"}, "ground_state": {"method": "r²SCAN+rVV10", "program": "dft", "energy_above_hull_meV_per_atom": 30, "magnetic_order": "none"}, "notes_on_the_results": {"notes": ["The free electrons' plasma energy is 4.47 eV (5.4 across c and 1.4 along c). The plasmon is given for light polarised across c, where the crystal conducts best. That polarisation's ε₁ first rises through zero at 1.29 eV, but with an ε₂ of 16 that is too damped to count as a plasmon. The lowest zero that is sharp, or has little loss, is the plasmon at 13.36 eV.", "Up to 8 eV, the mean ε₂ of the transitions between bands has a local peak of 27 at 2.2 eV. For light polarised across c, the ε₂ of the transitions between bands is already over 1 at 0.3 eV, the lowest energy that is looked at, so no onset is given. A clear window, in which it stays under 1 just above the plasmon, is looked for only where the plasmon lies under 5 eV.", "At 633 nm, depending on the polarisation, it reflects 52% across c and 48% along c, a contrast of 4 points.", "The absorption of a small sphere of it in water has no strong, clear peak between 0.5 and 5 eV, but rises to 77 μm² per μm³ by 5 eV. The sphere's plasmon needs ε₁ near −3.5 and a small ε₂.", "From 0.40 eV to 0.98 eV the crystal is hyperbolic: ε₁ is negative for one polarisation and positive for another, and in both larger in size than ε₂. The loss matters least at 0.50 eV, where ε is −86 + 57i across c and 17 + 12i along c. Its lower end is set by the positive ε₁, and just beyond it ε is 13 + 13i along c. Its upper end is set by the negative ε₁, and just beyond it ε is −17 + 17i across c.", "The remaining notes are on the crystal's structure and ground state.", "Learned potentials relaxed some other structures of this formula and put them higher, and DFT didn't calculate them, so one may still be lower."]}, "run_times": {"this_property": ["r²SCAN+rVV10 single point with independent-particle optics (8 atoms, 294 k-points, 82 empty bands): 41 min on 4 vCPUs (AMD EPYC)."]}}